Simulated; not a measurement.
{"formula": "PbFeBrCl4", "space_group": "P-1", "property": "refractive index and optical absorption", "method": {"name": "r²SCAN+U+rVV10 by independent particles, moved to HSE06's gap, without excitons, local fields, phonons or spin–orbit coupling", "program": "dft", "known_error": "We have no test on magnets, and in our tests on 54 other crystals with direct gaps over 1.2 eV, it missed the refractive index measured below the gap by 3% on average."}, "notes": ["In a magnet one shift for all transitions is crude, and those within an ion's own shell, which colour many such crystals, are missing. If p, d or f levels of Pb form a band edge, spin–orbit coupling mixes them, which can brighten a weak or forbidden transition, though not one that parity forbids.", "The onsets share the error of HSE06's gap. In our tests on 44 magnetic insulators of 3d metals, HSE06 missed the measured gap, mostly an edge of absorption, by 0.7 eV on average, and was usually too wide.", "The remaining notes are on the crystal's structure and ground state.", "In our tests on five chlorides and bromides, the gap in r²SCAN with a U was up to 1.5 eV too narrow.", "r²SCAN+U+rVV10 can choose the wrong magnetic order, or give one to a crystal that really has none."], "values": {"refractive_index_at_long_wavelengths": 1.99, "electronic_permittivity": 3.98, "refractive_index_at_589_nm": 2.12, "refractive_index_at_589_nm_by_polarisation": {"at 42° from b": 2.03, "at 19° from c": 2.13, "at 38° from a": 2.19}, "birefringence_at_long_wavelengths": 0.126, "birefringence_at_589_nm": 0.164, "abbe_number": null, "onset_of_direct_absorption_at_1_per_μm_eV": 2.78, "onset_above_band_gap_eV": 0.08, "onset_of_direct_absorption_at_10_per_μm_eV": 3.04, "direct_absorption_at_589_nm_per_μm": 0, "efficiency_of_an_ideal_solar_cell_0.5_μm_thick_by_direct_absorption_percent": 7.4}, "structure": {"cell": {"a": 6.98, "b": 7.887, "c": 8.059, "alpha": 74.55, "beta": 86.7, "gamma": 76.94}, "sites": [["Pb", "2i", 0.1662, 0.195, 0.3844], ["Fe", "2i", 0.44, 0.3229, 0.7856], ["Br", "2i", 0.0819, 0.9971, 0.7236], ["Cl", "2i", 0.1977, 0.5194, 0.6207], ["Cl", "2i", 0.2993, 0.1802, 0.013], ["Cl", "2i", 0.3151, 0.573, 0.1575], ["Cl", "2i", 0.4555, 0.8489, 0.4001]], "relaxed_in": "r²SCAN+U+rVV10 (U = 2.5 eV on Fe)", "starting_structure": "a calculated one from the Alexandria database"}, "ground_state": {"method": "r²SCAN+U+rVV10", "program": "dft", "energy_above_hull_meV_per_atom": 73, "magnetic_order": "antiferromagnetic"}, "notes_on_the_results": {"notes": ["Every transition is moved up by 0.65 eV, which makes the least direct gap 2.70 eV, as in HSE06. That is also its band gap, to within 0.02 eV.", "The transition across r²SCAN+U+rVV10's least direct gap is forbidden or nearly so: its Kane energy 2|p|²/m is under 0.01 eV. The first transition at that point whose mean Kane energy is 1 eV or more lies 2.44 eV higher.", "The polarisations' onsets lie close together: their spread, from where one reaches 1 per μm to where all do, is 0.05 eV.", "Up to 10 eV, the mean ε₂, smoothed by 0.1 eV, has peaks of 2.1 at 3.2 eV, 2.5 at 3.9 eV and 7.1 at 6.6 eV.", "The mean index rises by 0.1442 from 656 to 486 nm, for an Abbe number of 7.8, which doesn't count, since the crystal absorbs at or near those wavelengths.", "Sunlight (AM1.5G) offers 4.1 mA/cm² above the band gap of 2.69 eV, of which a film 500 nm thick on a mirror, with no reflection at its front, absorbs 3.4. With only the radiative loss of a perfect absorber with that gap, a film's efficiency would be 7.4%.", "The remaining notes are on the crystal's structure and ground state.", "The crystal's relaxation began in space group C2/m with 14 atoms in the primitive cell, and didn't keep that symmetry."]}, "run_times": {"this_property": ["HSE06 single point with band energies (28 atoms, 12 k-points, bands at 6 k-points, spin-polarised): 84 s on 32 vCPUs (Intel Xeon).", "r²SCAN+U+rVV10 single point with independent-particle optics (28 atoms, 48 k-points, 296 bands, k·p interpolation between the k-points, spin-polarised): 2.0 min on 16 vCPUs (AMD EPYC).", "r²SCAN+U+rVV10 single point with independent-particle optics (28 atoms, 48 k-points, 1 k-point for the optics, 72 empty bands, spin-polarised): 3.2 min on 16 vCPUs (Intel Xeon).", "Together these used 2.1 vCPU-hours."]}}